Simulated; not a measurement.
{"formula": "Cd(NO3)(OH)·H2O", "space_group": "Pbca", "property": "band gap", "method": {"name": "HSE06, without phonons or spin–orbit coupling, but for the values that name the coupling", "program": "dft", "known_error": "In our tests on crystals other than halides to which it gave 4 to 6 eV, HSE06 missed 14 measured band gaps by 0.4 eV on average, nearly always too narrow, and 28 edges of absorption by as much, either way."}, "notes": ["The nitrate ion also absorbs light near 4.1 eV, by an excitation within the ion, which a band gap leaves out (in water at 303 nm: Holliman et al., 2017, Sci. Rep. 7, 11105)."], "caution": "The crystal's structure or ground state is in some doubt; see the notes after the results.", "structure": {"cell": {"a": 6.786, "b": 13.317, "c": 8.894}, "sites": [["Cd", "8c", 0.2198, 0.2247, 0.0149], ["N", "8c", 0.176, 0.0839, 0.2627], ["H", "8c", -0.0205, 0.6068, 0.9429], ["H", "8c", 0.0313, 0.6633, 0.7379], ["H", "8c", 0.0714, 0.5845, 0.6077], ["O", "8c", 0.0116, 0.6737, 0.9084], ["O", "8c", 0.0433, 0.6555, 0.6237], ["O", "8c", 0.1443, 0.0545, 0.1304], ["O", "8c", 0.1388, 0.0315, 0.3726], ["O", "8c", 0.2497, 0.1715, 0.2783]], "relaxed_in": "r²SCAN+rVV10", "starting_structure": "a calculated one from the Materials Project"}, "values": {"band_gap_eV": 5.21, "gap_type": "direct", "valence_top_at": "Γ", "conduction_bottom_at": "Γ", "least_direct_gap_eV": 5.21, "band_gap_with_spin_orbit_eV": 5.21}, "ground_state": {"method": "r²SCAN+rVV10", "program": "dft", "energy_above_hull_meV_per_atom": 0, "band_gap_eV": 3.81, "magnetic_order": "none"}, "notes_on_the_results": {"notes": ["Spin–orbit coupling doesn't change the gap in r²SCAN on this structure, and so is taken not to change HSE06's.", "The remaining notes are on the crystal's structure and ground state.", "The crystal's relaxation moved far from the starting structure."]}, "run_times": {"this_property": ["HSE06 single point with band energies (80 atoms, 8 k-points, bands at 4 k-points): 37 s on 32 vCPUs (AMD EPYC).", "r²SCAN single point, 2 runs (80 atoms): 11 s (12 k-points) and 22 s (48 k-points) on 16 vCPUs (AMD EPYC).", "r²SCAN single point with band energies, 2 runs (80 atoms, 12 k-points): 10 s (bands at 4 k-points) and 32 s (bands at 44 k-points) on 16 vCPUs (AMD EPYC).", "r²SCAN+SOC single point with band energies (80 atoms, 12 k-points, with a search for the band edges over many further k-points): 53 s on 16 vCPUs (AMD EPYC).", "Together these used 54 vCPU-minutes.", "Of these, the runs added for a study of the band edges with spin–orbit coupling (methods run: r²SCAN, r²SCAN+SOC) used 34 vCPU-minutes.", "A calculation may also rest on runs that weren't added for it."]}}